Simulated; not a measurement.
{"molecule": "InMePh", "what": "The cross section and rate for the ionisation of methyl(phenyl)indium by electrons, with its polarisability, in the gas", "formula": "C7H8In", "ligands": {"Me": "methyl", "Ph": "phenyl"}, "about": "Each species is calculated as one molecule in vacuum, in its lowest form found. Molecules are chosen to fill series, and some have never been made.", "series": ["The ions of MMePh, in the gas", "The ions of InMeX, in the gas"], "method": {"structure": "The lowest form found of the neutral, a doublet, from starts that the learned potential OrbMol-v2 proposed. It was relaxed in ωB97X-D3(BJ), in PySCF.", "cross_section": "The binary-encounter-Bethe (BEB) model of Kim and Rudd (Phys. Rev. A 50, 3954), a formula with no fitted constant, on the binding and kinetic energies of Hartree–Fock orbitals from PySCF 2.15.1. Those are in def2-TZVP. The level with the largest share (99%) of the orbital that ωB97X-D3(BJ)'s ion lacks is moved to ωB97M-V's vertical ionisation energy, as is any that lies above that, and the others keep Hartree–Fock's energies, which are often too deep. The rates depend strongly on those levels, so they're rougher than the peak. It's the total over all the ions that a collision gives, but leaves out excitation followed by autoionisation. Orbitals of like energies are listed together. Atoms beyond Ne have that basis uncontracted, and SBKJC core potentials, after Huo and Kim (Chem. Phys. Lett. 319, 576). Ionisation from those cores is left out.", "on_G₀W₀'s_levels": "The same sum, on ωB97X-D3(BJ)'s orbitals in that basis, with their binding energies from PySCF's G₀W₀ (density-fitted, by analytic continuation), and with no level moved. Each estimates a band of the photoelectron spectrum, without spin–orbit coupling, though beyond about 20 eV a real band often breaks up into satellites. Levels that DFT puts deeper than 40 eV only keep DFT's energies, and are marked so. A level's make-up is Löwdin's, in the free atoms' orbitals. Each spin has levels of its own, which only roughly stand for the ion's multiplets.", "dipole_and_polarisability": "ωB97M-V without its VV10 term, in PySCF, with all electrons in x2c-TZVPPall and diffuse functions. The polarisability is the electronic part alone, from the dipole in small static fields."}, "checks_against_measurements": ["On 13 measured peak cross sections of main-group molecules (etchants, CO2 and halides of Si, Ga, Ge and Sn), BEB on Hartree–Fock's levels is off by a mean of 1.54 Å² (20.6%), and it misses the limits that were set beforehand (20% in values, 50% in their differences, and 85% of those with the right sign). Its mean signed error is -9.8%, and its largest is 3.71 Å². Its differences between related molecules are 38% off, and 10 of the 11 that are clearly not zero have the right sign. On those 13, BEB on G₀W₀'s levels is off by 22.7%, and misses the limits too. On 7 more (alcohols, oxides of nitrogen and C2H2), which are too few to judge, the two are off by 12.5% and 20.6%, or 16.1% and 19.5% with a rough value for SiMe4.", "The rates, and the cross sections away from the peak, aren't checked.", "On 240 measured photoelectron bands up to 20 eV, of 50 small closed-shell molecules with no metal (matched in order), G₀W₀ is off by a mean of 0.24 eV (1.6%) and at most 1.0 eV, which passes the limit of 3% that was set beforehand. On 58 measured first bands of closed shells, many with heavy atoms, G₀W₀ is off by a mean of 0.15 eV (1.3%) and at most 0.5 eV, which passes the limit of 3% that was set beforehand. Radicals' aren't checked.", "On 16 measured polarisabilities (of hydrides, halides, three metallocenes and OsO4), ωB97M-V is off by a mean of 0.31 Å³ (3.6%), which passes the limit of 6% that was set beforehand, as do its trends. It had no case like this one, so this counts as unchecked."], "vertical_ionisation_energy_eV": {"ωB97M-V": 6.86, "PBE0-D3(BJ)": 6.81, "r²SCAN-D4": 6.83, "B2GP-PLYP-D3(BJ)": 6.78, "CCSD(T)": 6.82}, "Hartree–Fock_orbitals_[binding_eV,kinetic_eV,electrons]": [[7.5, 21.9, 1, "moved to the ionisation energy"], [9.3, 33.8, 1], [9.4, 28.6, 4], [10.5, 35.9, 1], [12.2, 28.7, 1], [13.1, 33.4, 2], [13.1, 37.4, 1], [13.5, 24.1, 2], [14.6, 26.4, 4], [15.0, 30.8, 2], [15.7, 32.0, 2], [16.6, 39.6, 2], [16.8, 33.9, 2], [18.7, 26.0, 2], [21.7, 40.0, 2], [22.1, 38.9, 2], [24.5, 40.0, 2], [27.0, 69.5, 3], [27.3, 89.1, 2], [27.4, 74.0, 1], [27.5, 120.5, 5], [27.7, 105.3, 2], [27.9, 97.4, 1], [31.0, 39.3, 2], [96.9, 89.6, 6], [144.2, 59.7, 2], [305.4, 435.9, 14]], "BEB_cross_section_Å²": {"8 eV": 0.239, "10 eV": 0.879, "12 eV": 2.12, "15 eV": 4.19, "20 eV": 8.31, "30 eV": 14.1, "50 eV": 19.0, "70 eV": 19.9, "100 eV": 19.3, "200 eV": 15.4, "500 eV": 9.12, "1000 eV": 5.57}, "its_peak": {"eV": 72, "Å²": 19.9}, "BEB_rate_coefficient_for_Maxwellian_electrons_m³_per_s": {"kT = 2 eV": {"value": 1.2e-15, "with_the_methods'_highest_and_lowest_ionisation_energies": [1.2e-15, 1.2e-15]}, "kT = 3 eV": {"value": 6.7e-15, "with_the_methods'_highest_and_lowest_ionisation_energies": [6.7e-15, 6.8e-15]}, "kT = 5 eV": {"value": 3.4e-14, "with_the_methods'_highest_and_lowest_ionisation_energies": [3.4e-14, 3.4e-14]}, "kT = 10 eV": {"value": 1.5e-13, "with_the_methods'_highest_and_lowest_ionisation_energies": [1.5e-13, 1.5e-13]}}, "on_G₀W₀'s_levels": {"G₀W₀_levels_[binding_eV,kinetic_eV,electrons,make-up]": [[7.1, 24.8, 1, "40% In 5p, 26% In 5s"], [8.9, 35.7, 1, "73% C 2p"], [9.1, 29.7, 4, "98% C 2p"], [9.5, 37.1, 1, "75% C 2p"], [11.8, 34.3, 2, "64% C 2p, 20% H 1s"], [12.0, 38.1, 1, "69% C 2p, 29% H 1s"], [12.2, 31.4, 1, "58% C 2p, 26% In 5s"], [12.4, 25.2, 2, "94% C 2p"], [13.6, 28.0, 4, "60% C 2p, 32% H 1s"], [13.8, 26.1, 1, "59% C 2p, 37% H 1s"], [13.8, 30.2, 1, "64% C 2p"], [14.3, 32.9, 2, "71% C 2p, 25% H 1s"], [14.7, 39.9, 2, "95% C 2p"], [15.3, 35.1, 2, "42% C 2p, 37% H 1s"], [17.0, 26.5, 2, "61% C 2p, 26% H 1s"], [19.1, 40.6, 3, "52% C 2p, 30% C 2s"], [19.4, 39.9, 1, "50% C 2p, 31% C 2s"], [21.5, 45.0, 2, "44% C 2s, 36% H 1s"], [23.1, 89.1, 2, "57% In 4d, 23% C 2s"], [23.4, 50.6, 1, "53% C 2s, 24% C 2p"], [23.8, 77.9, 4, "47% In 4d, 32% C 2s"], [23.9, 115.6, 7, "93% In 4d"], [26.0, 39.9, 2, "71% C 2s"], [84.7, 89.9, 6, "100% In 4p", "DFT's"], [127.8, 60.5, 2, "99% In 4s", "DFT's"], [279.5, 435.4, 14, "99% C 1s", "DFT's"]], "BEB_cross_section_Å²": {"8 eV": 0.171, "10 eV": 0.985, "12 eV": 2.32, "15 eV": 5.01, "20 eV": 9.81, "30 eV": 16.5, "50 eV": 21.7, "70 eV": 22.6, "100 eV": 21.8, "200 eV": 17.2, "500 eV": 10.2, "1000 eV": 6.18}, "its_peak": {"eV": 70, "Å²": 22.6}, "BEB_rate_coefficient_for_Maxwellian_electrons_m³_per_s": {"kT = 2 eV": 1.3e-15, "kT = 3 eV": 7.6e-15, "kT = 5 eV": 3.9e-14, "kT = 10 eV": 1.8e-13}, "agreement": "Its first level, at 7.05 eV, is 3% above ωB97M-V's vertical ionisation energy. Its peak is 13% above that on Hartree–Fock's levels, and its rate at kT = 3 eV is 14% above theirs."}, "in_ωB97M-V": {"dipole_moment_D": 0.1, "mean_polarisability_Å³": 19.9}, "atoms_in_ωB97X-D3(BJ)_Å": "In 0.000 0.000 0.000; C 1.791 -0.721 1.012; H 2.626 -0.743 0.291; H 1.659 -1.725 1.436; H 2.052 -0.020 1.822; C -0.902 2.610 -1.552; C -0.753 3.890 -2.090; C 0.459 4.569 -1.950; C 1.519 3.965 -1.271; C 1.363 2.684 -0.734; C 0.151 1.984 -0.864; H -1.860 2.092 -1.672; H -1.585 4.361 -2.623; H 0.578 5.572 -2.371; H 2.471 4.495 -1.159; H 2.207 2.227 -0.204", "run_times": ["ωB97X-D3(BJ) relaxations of a neutral species, with its vibrations, and its single points in four functionals and with spin–orbit coupling, and its ions at that structure, its Hartree–Fock orbitals and its dipole in small fields, in PySCF (16 atoms): 937 s on 8 vCPUs (AMD EPYC).", "ωB97X-D3(BJ) single points of a neutral and its cation, with the neutral's Hartree–Fock orbitals and G0W0 levels, in PySCF (16 atoms): 118 s on 8 vCPUs (AMD EPYC)."]}